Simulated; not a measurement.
{"formula": "Ra2SrRuO6", "space_group": "Fm-3m", "property": "Mössbauer parameters", "of": {"nucleus": "99Ru"}, "method": {"name": "r²SCAN", "program": "dft", "known_error": "In our tests its isomer shifts missed 11 measured ones by 0.06 mm/s on average, of a range of 1.9."}, "notes": ["The parameters are for atoms at rest. Velocities are for the γ ray of 89.4 keV. The coupling is eQVzz, for the excited level's tabulated quadrupole moment Q of +231 mb (Stone, IAEA, INDC(NDS)-0833, 2021).", "The hyperfine field rests on the calculated magnetic order, leaves out its orbital and dipolar parts, which can be as large, and isn't given as a value. In our tests on two oxides, with parallel spins, it was 0.9 and 2.9 times the measured one.", "The isomer shift is against Ru metal, from the density at the nucleus by a straight line that is fitted to the measured shifts of 11 sites. Four of those are complex ions, which we calculated in salts of our own choice. We haven't compared this nucleus's calculated couplings with measured ones.", "The gradients are those of the magnetic state, whose order, uneven filling of the orbitals or slight distortion can give a site a gradient or an asymmetry that the structure's symmetry forbids.", "The gradient at Ru depends on how its open d shell is filled, which spin–orbit coupling, left out here, can change. In our tests on four salts of Fe with nearly degenerate d orbitals, the splittings were mostly 1.6 to 3 times too large.", "The remaining notes are on the crystal's structure and ground state.", "Nearly all the compounds of Ra from which the hull is built are copies of like elements' compounds, so a missing competing phase is likelier than usual.", "Without a U, r²SCAN can turn an insulating oxide or halide with moments into a metal.", "The magnetic orders were compared without spin–orbit coupling, which is strong on Ru, and can change which is lowest.", "r²SCAN can give a metal moments that are too large, or that the real one lacks, and can choose the wrong order."], "caution": "The crystal's structure or ground state is in some doubt; see the notes after the results.", "values": {"sites": {"Ru": {"isomer_shift_mm_per_s": 0.35, "quadrupole_coupling_mm_per_s": -0.5, "Vzz_1e21_V_per_m2": -6.5, "asymmetry": 0, "Vzz_axis": "along ⟨111⟩", "contact_hyperfine_field_T": null}}}, "structure": {"cell": {"a": 8.627}, "sites": [["Ra", "8c", 0.25, 0.25, 0.25], ["Sr", "4a", 0, 0, 0], ["Ru", "4b", 0.5, 0.5, 0.5], ["O", "24e", 0.2778, 0, 0]], "relaxed_in": "r²SCAN", "starting_structure": "a guess, made by putting other elements into another crystal's structure, with its cell estimated from like compounds, by learned potentials and a fit to DFT's volumes"}, "ground_state": {"method": "r²SCAN", "program": "dft", "energy_above_hull_meV_per_atom": 0, "magnetic_order": "antiferromagnetic"}, "notes_on_the_results": {"notes": ["At Ru the calculation gives a contact hyperfine field of size 35.1 T.", "By Löwdin's projections, Ru's d orbitals hold 5.89 electrons, and dxy + dx²−y² − (dxz + dyz)/2 − dz² is −0.12, with z along the axis of Vzz. These counts move charge from anions to cations, so they compare only between sites with like neighbours, and to about 0.03 electron. A positive imbalance makes Vzz more positive, but uneven p orbitals, which aren't counted, often outweigh it.", "The structure's symmetry would allow no gradient at Ru, but the magnetic order, or a distortion too slight to be shown, breaks that symmetry.", "The remaining notes are on the crystal's structure and ground state.", "The Ru ions lie on a symmetry axis and, by a rough count from the net moment, may have their d level partly filled. Uniform strains that split it led to no clearly lower state, but no run started from a Jahn–Teller distortion that alternates from ion to ion. So r²SCAN could have missed a gap that needs such a distortion, or an order of the orbitals or charges.", "In its magnetic order, a distortion strains the crystal by up to 0.5% and shifts atoms by up to 0.02 Å, which is averaged out in the structure that is given."]}, "run_times": {"this_property": ["r²SCAN single point with electric field gradients, 2 runs (20 atoms, spin-polarised): 23 s (256 k-points) and 52 s (784 k-points) on 16 vCPUs (Intel Xeon).", "r²SCAN single point (20 atoms, 256 k-points, spin-polarised): 38 s on 16 vCPUs (Intel Xeon).", "Together these used 30 vCPU-minutes."]}}